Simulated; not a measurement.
{"formula": "Cs2Pt3S4", "space_group": "Fmmm", "property": "Bader charges", "method": {"name": "r²SCAN+rVV10, with Bader's analysis of the density", "program": "our DFT code", "known_error": "In our tests on over 100 crystals, our DFT code's and VASP's mean charges of an element differed by 0.01 e in the median, and by about 0.3 e at most, in perchlorates, where our DFT code's match a calculation with all the electrons."}, "notes": ["A Bader charge is not an oxidation state: in a salt it's usually smaller, and in an alloy it also counts how the atoms share the space.", "Our own script averages the atoms' charges, and gives any maximum of the density on a bond between two like atoms of a non-metal or metalloid to those atoms.", "The values leave out spin–orbit coupling.", "The remaining notes are on the crystal's structure and ground state.", "The gap in r²SCAN+rVV10 is typically 20 to 30% too narrow, by our tests."], "caution": "The crystal's structure or ground state is in some doubt; see the notes after the results.", "values": {"mean_charges_e": {"Cs": 0.82, "Pt": 0.15, "S": -0.52}, "mean_basin_volumes_Å3": {"Cs": 35.4, "Pt": 21.0, "S": 25.5}}, "structure": {"cell": {"a": 6.414, "b": 10.937, "c": 13.447}, "sites": [["Cs", "8i", 0, 0, 0.3444], ["Pt", "4a", 0, 0, 0], ["Pt", "8e", 0.25, 0.25, 0], ["S", "16m", 0, 0.168, 0.1098]], "relaxed_in": "r²SCAN+rVV10", "starting_structure": "a measured one from the Crystallography Open Database"}, "ground_state": {"method": "r²SCAN+rVV10", "program": "our DFT code", "energy_above_hull_meV_per_atom": 0, "magnetic_order": "none"}, "notes_on_the_results": {"notes": ["The remaining notes are on the crystal's structure and ground state.", "Learned potentials relaxed some other structures of this formula and put them higher, and DFT didn't calculate them, so one may still be lower."]}, "run_times": {"this_property": ["Our DFT code, r²SCAN+rVV10 single point with Bader charges (9 atoms, 192 k-points): 20 s on 4 vCPUs (AMD EPYC)."]}}